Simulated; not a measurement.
{"formula": "Ca2CoRh2", "space_group": "Immm", "property": "magnetic ground state among collinear orders", "method": {"name": "r²SCAN", "program": "dft", "known_error": "On metals of V to Ni other than oxides and halides in our tests, it told rightly whether a magnet has a net moment or is an antiferromagnet in 82 of 96, made strong magnets' net moments 14% too large on average, and gave moments to 13 of 22 that have no magnetic order. Its competing phases and elements may have used any of our builds. Put on one zero, their energies agreed within 0.13 meV per atom in nine of ten, but about one magnetic run in fifty ended in another state."}, "notes": ["The moments are spins alone, and a site's is that within a sphere whose radius is about 0.4 of its atom's shortest bond.", "r²SCAN puts the magnetic metals Cr, Fe and Co too low in energy beside many of their compounds, so one that has been made can seem unstable, most of all where that element is among its competing phases.", "Plain r²SCAN's moments in the antiferromagnetic metals that we tested were about right where the measured ones are large, but 1 to 2 μB too high where those are about 2 μB or less. Plain r²SCAN also gives moments, small or large, to many metals that have no magnetic order."], "caution": "Some of these results are doubtful; see the notes after them.", "values": {"magnetic_order": "antiferromagnetic", "kind_of_order_is_decided_in_this_method": true, "net_moment_μB_per_formula_unit": 0.0, "site_moments_μB": {"Co": [2.14, -2.14], "Rh": [0.56, -0.56]}, "list_of_orders": [{"order": "the ground state's order (spins opposed in none of the Co–Co pairs at 3.99 Å, none at 5.51 Å and all at 5.63 Å)", "energy_meV_per_magnetic_atom": -23}, {"order": "parallel spins", "energy_meV_per_magnetic_atom": 0}, {"order": "spins opposed in none of the Co–Co pairs at 3.99 Å, all at 5.51 Å and half at 5.63 Å", "energy_meV_per_magnetic_atom": 8.8}, {"order": "spins opposed in all of the Co–Co pairs at 3.99 Å, all at 5.51 Å and half at 5.63 Å", "energy_meV_per_magnetic_atom": 12.8}]}, "structure": {"cell": {"a": 4.01, "b": 5.496, "c": 8.952}, "sites": [["Ca", "4i", 0, 0, 0.2967], ["Co", "2b", 0, 0.5, 0.5], ["Rh", "4g", 0, 0.261, 0]], "relaxed_in": "r²SCAN", "starting_structure": "a calculated one from the Alexandria database"}, "ground_state": {"method": "r²SCAN", "program": "dft", "energy_above_hull_meV_per_atom": 42}, "notes_on_the_results": {"notes": ["By their coarse meshes of k-points, the list's energies can be several meV off.", "Spins are parallel out to 5.50 Å, and opposed in all of the Co–Co pairs at 5.62 Å and in none at 6.80 Å. The spins form alternating (001) layers, 4.5 Å apart.", "This is the lowest state found from seven collinear starts. The list's distances and energies, per Co, are from rougher runs with fewer k-points, on the structure relaxed from parallel spins. With the two compared states relaxed and with the full k-points, this state lies 21 meV per Co below parallel spins. The list leaves out further states, from +37 up."]}}